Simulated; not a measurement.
{"formula": "Y2Rh3Ge5", "space_group": "Ibam", "property": "electric field gradients and quadrupole couplings", "method": {"name": "r²SCAN", "program": "dft", "known_error": "In our tests on 74 crystals, none a known magnet or with a U, 83 quadrupole couplings lay typically 10% from the measured ones, but small ones can be far off, and in four salts with nearly degenerate d orbitals Fe's Mössbauer splittings were mostly 1.6 to 3 times too large."}, "notes": ["The gradients are for atoms at rest. Vzz is the tensor's principal value of largest size. A coupling is the size of eQVzz/h, for the isotope's tabulated quadrupole moment Q (Stone, IAEA, INDC(NDS)-0833, 2021). A site's number counts its element's sites in the structure's order.", "The gradients are those of the magnetic state, whose order, uneven filling of the orbitals or slight distortion can give a site a gradient or an asymmetry that the structure's symmetry forbids. Where it makes a site's atoms differ, the largest is given. An NQR line leaves out the hyperfine field of that order, which would split it."], "caution": "Some of these results are doubtful; see the notes after them.", "values": {"sites": {"Y": {"Vzz_1e21_V_per_m2": -1.51, "asymmetry": 0.57}, "Rh1": {"Vzz_1e21_V_per_m2": -4.15, "asymmetry": 0.41}, "Rh2": {"Vzz_1e21_V_per_m2": 2.71, "asymmetry": 0.86}, "Ge1": {"Vzz_1e21_V_per_m2": 6.62, "asymmetry": 0.34, "Vzz_axis": "along c", "isotope": "73Ge", "quadrupole_coupling_size_MHz": 31.4, "highest_NQR_line_MHz": 5.18}, "Ge2": {"Vzz_1e21_V_per_m2": 8.71, "asymmetry": 0.41, "Vzz_axis": "at 73° to its shortest bond (to Rh)", "isotope": "73Ge", "quadrupole_coupling_size_MHz": 41.3, "highest_NQR_line_MHz": 6.79}, "Ge3": {"Vzz_1e21_V_per_m2": -10.8, "asymmetry": 0.17, "Vzz_axis": "at 23° to its shortest bond (to Rh)", "isotope": "73Ge", "quadrupole_coupling_size_MHz": 51.1, "highest_NQR_line_MHz": 8.5}}}, "structure": {"cell": {"a": 10.056, "b": 11.852, "c": 5.95}, "sites": [["Y", "8j", 0.2289, 0.3657, 0], ["Rh", "4a", 0, 0, 0.25], ["Rh", "8j", 0.1069, 0.6419, 0], ["Ge", "4b", 0.5, 0, 0.25], ["Ge", "8g", 0, 0.2207, 0.25], ["Ge", "8j", 0.1629, 0.098, 0]], "relaxed_in": "r²SCAN", "starting_structure": "a calculated one from the Materials Project"}, "ground_state": {"method": "r²SCAN", "program": "dft", "energy_above_hull_meV_per_atom": 0, "magnetic_order": "ferromagnetic", "kind_of_order_is_decided_in_this_method": false}, "notes_on_the_results": {"notes": ["By Löwdin's projections, Ge1's p orbital along the axis of Vzz holds 0.87 electrons, and the two across it 1.01 each on average; Ge2's p orbital along the axis of Vzz holds 0.83 electrons, and the two across it 0.99 each on average; Ge3's p orbital along the axis of Vzz holds 1.06 electrons, and the two across it 0.91 each on average. These counts move charge from anions to cations, so they compare only between sites with like neighbours, and to about 0.03 electron. In our tests an imbalance of under 0.2 electron followed the gradient poorly.", "At Y, Rh1 and Rh2, a coarser mesh of k-points may change the gradient by up to a quarter, or by 0.04 × 10²¹ V/m² where it is small.", "Where the asymmetry is near 1, Vzz's sign and axis say little.", "The remaining notes are on the crystal's structure and ground state.", "The crystal's relaxation began in space group C2/c with 20 atoms in the primitive cell, and ended within 0.03 Å of the higher symmetry of space group Ibam.", "The magnetic order is undecided, since the lowest states are too close to rank with confidence. DFT often gives a metal weak moments that the real one lacks, so this one's may not be real."]}, "run_times": {"this_property": ["r²SCAN single point with electric field gradients, 2 runs (20 atoms, spin-polarised): 1.9 min (288 k-points) and 4.3 min (576 k-points) on 16 vCPUs (AMD EPYC).", "r²SCAN single point (20 atoms, 288 k-points, spin-polarised): 2.6 min on 16 vCPUs (AMD EPYC).", "Together these used 2.4 vCPU-hours."]}}